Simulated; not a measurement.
{"formula": "Ba2Cu3VS6", "space_group": "C2/c", "property": "electric field gradients and quadrupole couplings", "method": {"name": "r²SCAN", "program": "dft", "known_error": "In our tests on 74 crystals, 83 quadrupole couplings of various elements lay typically 10% from the measured ones, and within 25% four times in five, though small ones can be far off."}, "notes": ["The gradients are for atoms at rest. Vzz is the tensor's principal value of largest size. A coupling is the size of eQVzz/h, for the isotope's tabulated quadrupole moment Q (Stone, IAEA, INDC(NDS)-0833, 2021). A site's number counts its element's sites in the structure's order.", "The remaining notes are on the crystal's structure and ground state.", "r²SCAN puts Cu's and Ag's filled d levels too high, so such a compound's gap is typically 0.6 to 1.1 eV too narrow, and can close."], "structure": {"cell": {"a": 15.148, "b": 8.961, "c": 10.634, "beta": 133.05}, "sites": [["Ba", "8f", 0.1819, 0.0334, 0.0571], ["Cu", "4e", 0, 0.6651, 0.25], ["Cu", "8f", 0.0103, 0.3348, 0.508], ["V", "4e", 0, 0.3609, 0.25], ["S", "8f", 0.1139, 0.5005, 0.9812], ["S", "8f", 0.1214, 0.1871, 0.7399], ["S", "8f", 0.1209, 0.2268, 0.2554]], "relaxed_in": "r²SCAN", "starting_structure": "a calculated one from the Materials Project"}, "values": {"sites": {"Ba": {"Vzz_1e21_V_per_m2": -8.0, "asymmetry": 0.27, "isotope": "137Ba", "quadrupole_coupling_size_MHz": 45.6, "highest_NQR_line_MHz": 23.1}, "Cu1": {"Vzz_1e21_V_per_m2": 8.21, "asymmetry": 0.67, "Vzz_axis": "at 40° to its shortest bond (to S)", "isotope": "63Cu", "quadrupole_coupling_size_MHz": 43.7, "highest_NQR_line_MHz": 23.4}, "Cu2": {"Vzz_1e21_V_per_m2": -6.92, "asymmetry": 0.58, "Vzz_axis": "towards a neighbouring S", "isotope": "63Cu", "quadrupole_coupling_size_MHz": 36.8, "highest_NQR_line_MHz": 19.4}, "V": {"Vzz_1e21_V_per_m2": -1.93, "asymmetry": 0.18, "isotope": "51V", "quadrupole_coupling_size_MHz": 2.43, "highest_NQR_line_MHz": 0.519}, "S1": {"Vzz_1e21_V_per_m2": 3.33, "asymmetry": 0.65, "isotope": "33S", "quadrupole_coupling_size_MHz": 5.59, "highest_NQR_line_MHz": 2.98}, "S2": {"Vzz_1e21_V_per_m2": 4.62, "asymmetry": 0.6, "isotope": "33S", "quadrupole_coupling_size_MHz": 7.75, "highest_NQR_line_MHz": 4.1}, "S3": {"Vzz_1e21_V_per_m2": 4.05, "asymmetry": 0.41, "isotope": "33S", "quadrupole_coupling_size_MHz": 6.79, "highest_NQR_line_MHz": 3.49}}}, "ground_state": {"method": "r²SCAN", "program": "dft", "energy_above_hull_meV_per_atom": 23, "magnetic_order": "none"}, "notes_on_the_results": {"notes": ["By Löwdin's projections, Cu1's d orbitals hold 9.73 electrons, and dxy + dx²−y² − (dxz + dyz)/2 − dz² is +0.09, with z along the axis of Vzz; Cu2's d orbitals hold 9.72 electrons, and dxy + dx²−y² − (dxz + dyz)/2 − dz² is −0.03, with z along the axis of Vzz. These counts move charge from anions to cations, so they compare only between sites with like neighbours, and to about 0.03 electron. A positive imbalance makes Vzz more positive, but uneven p orbitals, which aren't counted, often outweigh it."]}, "run_times": {"this_property": ["r²SCAN single point with electric field gradients (24 atoms, 96 k-points): 24 s on 16 vCPUs (AMD EPYC).", "r²SCAN single point (24 atoms, 96 k-points): 31 s on 16 vCPUs (AMD EPYC).", "Together these used 15 vCPU-minutes."]}}